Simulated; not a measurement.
{"formula": "Rb4Ge(P2Se6)2", "space_group": "Pca2_1", "property": "relaxed structure and ground state", "method": {"name": "AM05", "program": "VASP 6.6.1", "in_general": "The crystal is relaxed with density functional theory in VASP, a plane-wave PAW code, using AM05, a GGA functional, with spin. DFT starts from a learned potential's guess (PET-MAD or PET-OMat) where that lies near the starting structure, and from the starting structure too where the guess goes far. A few collinear magnetic orders are tried wherever a moment survives, and the relaxation keeps the starting symmetry unless such an order lowers it. All this is at 0 K, for perfectly ordered crystals, without zero-point energy, spin–orbit coupling, a Hubbard U or long-range dispersion forces. VASP gives the energies, forces and stresses, and our own optimiser moves the atoms and the cell, with the stress corrected for the finite cutoff."}, "values": {"volume_Å3_per_atom": 32.59, "density_g_per_cm3": 3.61, "formation_energy_eV_per_atom": -0.556, "band_gap_eV": 1.58, "least_direct_gap_eV": 1.6, "magnetic_order": "none"}, "structure": {"cell": {"a": 14.962, "b": 7.393, "c": 24.75}, "sites": [["Rb", "4a", 0.0396, 0.2049, 0], ["Rb", "4a", 0.1243, 0.3105, 0.4035], ["Rb", "4a", 0.1674, 0.7267, 0.1202], ["Rb", "4a", 0.1795, 0.6832, 0.779], ["Ge", "4a", 0.0733, 0.1579, 0.6961], ["P", "4a", 0.0446, 0.747, 0.3079], ["P", "4a", 0.094, 0.19, 0.842], ["P", "4a", 0.0965, 0.3672, 0.5673], ["P", "4a", 0.198, 0.1442, 0.5837], ["Se", "4a", 0.0124, 0.7322, 0.0189], ["Se", "4a", 0.0547, 0.9613, 0.2408], ["Se", "4a", 0.0476, 0.4821, 0.272], ["Se", "4a", 0.0495, 0.4442, 0.6535], ["Se", "4a", 0.0913, 0.9328, 0.8814], ["Se", "4a", 0.1068, 0.9386, 0.6286], ["Se", "4a", 0.1356, 0.4191, 0.8892], ["Se", "4a", 0.1418, 0.808, 0.3684], ["Se", "4a", 0.2018, 0.237, 0.1394], ["Se", "4a", 0.1652, 0.5994, 0.5348], ["Se", "4a", 0.1837, 0.1931, 0.7647], ["Se", "4a", 0.2385, 0.0269, 0.5088]], "relaxed_in": "AM05", "starting_structure": "a measured one from the Crystallography Open Database", "before_relaxation": {"space_group": "Pca2_1", "cell": {"a": 14.188, "b": 7.357, "c": 24.291}, "sites": [["Rb", "4a", 0.0294, 0.2111, 0], ["Rb", "4a", 0.1237, 0.3074, 0.3995], ["Rb", "4a", 0.1662, 0.6952, 0.1264], ["Rb", "4a", 0.1766, 0.6883, 0.7736], ["Ge", "4a", 0.08, 0.1574, 0.6939], ["P", "4a", 0.0488, 0.7488, 0.3057], ["P", "4a", 0.096, 0.1982, 0.841], ["P", "4a", 0.108, 0.3542, 0.5614], ["P", "4a", 0.2109, 0.1284, 0.5774], ["Se", "4a", 0.0144, 0.7388, 0.0187], ["Se", "4a", 0.0558, 0.9624, 0.2372], ["Se", "4a", 0.0603, 0.4869, 0.2678], ["Se", "4a", 0.0669, 0.4436, 0.649], ["Se", "4a", 0.0948, 0.941, 0.881], ["Se", "4a", 0.1139, 0.9334, 0.6271], ["Se", "4a", 0.1322, 0.4314, 0.8887], ["Se", "4a", 0.1488, 0.8162, 0.3677], ["Se", "4a", 0.1784, 0.2152, 0.1311], ["Se", "4a", 0.1843, 0.5721, 0.5247], ["Se", "4a", 0.1934, 0.1947, 0.7644], ["Se", "4a", 0.2451, 0.0124, 0.5003]]}}, "measured": ["The calculation began from the structure of COD 4119042 (Morris et al., Journal of the American Chemical Society, 2012, doi:10.1021/ja309386e)."], "notes_on_the_results": {"notes": ["Relaxed Rb₄Ge(P₂Se₆)₂: space group Pca2_1, 84 atoms in the primitive cell, 32.59 Å³ per atom, 3.61 g/cm³", "Neighbours: Rb1 has 9 Se at 3.48 to 4.24 Å [1 more Se at 4.50 Å]. Rb2 has 8 Se at 3.53 to 3.94 Å [1 more Se at 4.39 Å]. Rb3 has 8 Se at 3.41 to 3.84 Å [1 more Se at 4.54 Å]. Rb4 has 7 Se at 3.40 to 4.07 Å [2 more Se at 4.31 to 4.35 Å]. Ge has 4 Se (3 at 2.38 and 1 at 2.39 Å) [GeSe₄ tetrahedron, angles 104 to 115°]. P1, P2, P3 and P4 have 3 Se at 2.13 to 2.34 Å and 1 P at 2.28 to 2.29 Å. Se1 and Se8 have 1 P at 2.13 to 2.15 Å and 4 Rb at 3.42 to 4.24 Å. Se2 has 1 P at 2.30 Å, 1 Ge at 2.38 Å (P–Se–Ge 92°) and 1 Rb at 3.84 Å. Se3 has 1 P at 2.15 Å and 2 Rb at 3.61 and 3.68 Å. Se4 has 1 P at 2.32 Å, 1 Ge at 2.39 Å (P–Se–Ge 98°) and 2 Rb at 3.58 and 4.07 Å. Se5, Se7 and Se12 have 1 P at 2.13 to 2.15 Å and 3 Rb at 3.40 to 3.81 Å. Se6 and Se11 have 1 P at 2.33 to 2.34 Å, 1 Ge at 2.38 Å (P–Se–Ge 91 to 101°) and 2 Rb at 3.64 to 4.01 Å. Se9 has 1 P at 2.15 Å and 3 Rb (1 at 3.69, 1 at 3.84 and 1 at 4.23 Å). Se10 has 1 P at 2.16 Å and 3 Rb (1 at 3.41, 1 at 3.50 and 1 at 3.94 Å). The shortest Rb–P distance is 3.79 Å.", "DFT ends in this structure both from the starting structure and from a learned potential's guess.", "Formation energy: −0.556 eV per atom, from bcc Rb (space group Im-3m), Ge (space group Fd-3m), black P (space group Cmce; measured enthalpies usually start from red P or else from white P, which lies higher) and trigonal Se (space group P3_121).", "Magnetism: no moments survive from a start with parallel spins.", "Band gap (AM05): 1.58 eV, indirect, from Γ to a point near k = (0, 0.2, 0). At their nearest, the two edges' k-points lie 0.17 Å⁻¹ apart. The least direct gap is 1.60 eV, at a point near k = (0, 0.24, 0). Here k is in the reciprocal axes of the conventional cell."]}, "run_times": {"this_calculation": ["The learned potential PET-MAD, first guess at the structure, which DFT may not use (84 atoms): 20 s on 4 vCPUs (AMD EPYC).", "VASP, AM05 single point, 3 runs (84 atoms): from 31 min (8 k-points) to 2.5 h (4 k-points, spin-polarised, light settings) on 32 vCPUs, summing to 4.7 h.", "The learned potential PET-OMat, finite-difference Hessian to precondition DFT's relaxation, 2 runs (84 atoms): 25 to 31 s each on 4 vCPUs (AMD EPYC).", "VASP, AM05 relaxation, 2 runs (84 atoms, 4 k-points, 8 steps): 3.9 to 5.3 h each on 32 vCPUs.", "VASP, AM05 single point with band energies (84 atoms, 6 k-points, bands at 83 k-points): 3.7 h on 32 vCPUs (AMD EPYC).", "Together these used 561 vCPU-hours."]}}